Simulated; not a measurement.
{"formula": "BaPdTe", "space_group": "I4_1md", "property": "point defect", "of": {"defect": "Br on Te's site"}, "method": {"name": "r²SCAN+rVV10 supercell at one k-point, searched from several starting structures in PBEsol, corrected for its size, and set against HSE06's band edges", "program": "VASP 6.6.1, with our DFT code for the band edges and the permittivity, and pydefect 0.10.1 for the correction"}, "notes": ["Charges from +1 to −1 were calculated, in a supercell of 54 atoms whose images lie 12.8 Å apart. There, at one mean-value k-point, away from Γ, VASP relaxed ten defect structures with PBEsol, and then, with r²SCAN+rVV10, the best at each charge that the defect held. A relaxation stops, often at its first step in the second functional, once it is predicted to gain under 4 meV more in the first or 8 meV in the second, and that gain is counted. One that runs out of steps may have up to 50 meV left. The size correction (after Kumagai and Oba) uses a static permittivity of 16.5 to 17.1 by axis.", "Only the nearest neighbours are listed, so longer bonds may be left out.", "The remaining notes are on the crystal's structure and ground state.", "Without spin–orbit coupling, a narrow gap in r²SCAN+rVV10 of a compound of Sb, Te, Hg or Tl can be too wide as well as too narrow."], "caution": "Some of these results are doubtful; see the notes after them.", "values": {"host_band_gap_eV": 1.07, "stable_charges": [1, 0], "transition_levels": [{"charges": "+1/0", "above_valence_band_eV": 1.07, "below_conduction_band_eV": 0.01, "kind": "shallow donor"}], "formation_energy_with_fermi_level_at_valence_band_top_eV": {"+1": 1.02, "0": 2.09}, "formation_energy_with_fermi_level_in_mid_gap_eV": 1.56, "growth_for_these_energies": {"favours_the_defect": "most", "chemical_potentials_from_elements_at_0_K_eV": {"Br": -2.79, "Te": -2.14}, "in_equilibrium_with": ["the phases into which the crystal would decompose, in its place", "elemental Pd", "solid BaTe from the Materials Project", "solid BaBr₂ from the Materials Project", "solid BaPd₅ from the Materials Project"]}}, "structure": {"cell": {"a": 4.625, "c": 16.292}, "sites": [["Ba", "4a", 0, 0, 0], ["Pd", "4a", 0, 0, 0.4178], ["Te", "4a", 0, 0, 0.584]], "relaxed_in": "r²SCAN+rVV10", "starting_structure": "a calculated one from the Alexandria database"}, "ground_state": {"method": "r²SCAN+rVV10", "program": "our DFT code", "energy_above_hull_meV_per_atom": 60, "magnetic_order": "none"}, "notes_on_the_results": {"notes": ["Aligned by the mean electrostatic potential, HSE06's valence-band top lies 0.31 eV below r²SCAN+rVV10's, and its conduction-band bottom 0.18 eV above r²SCAN+rVV10's, whose gap is 0.59 eV with the supercell's settings. These values leave out spin–orbit coupling, which hardly changes the ground state's gap. Unless it is said below, a deep level stays put while those edges move, so its depth changes by that edge's shift.", "The level (+1/0) is shallow: no deeper state of its electron was found by a search that began in PBEsol, and a hydrogen-like model with a calculated band mass of 0.18 free-electron masses binds it by under 0.01 eV.", "At a charge of +1, it has 3 Pd at 2.86 to 2.90 Å, where Te had 3 Pd at 2.69 Å.", "These energies put the crystal 60 meV per atom above its competing phases of other formulas, so it is taken as level with them, which narrows the chemical potentials' range or fixes them.", "This method can miss carriers that trap themselves on low-spin Co in its oxides, so it may miss one on Pd here, and a shallow level may in truth be deep. At a charge of −1 the extra electrons spread widely from each of the search's usual starting structures that settled in PBEsol, whose conduction band lies too low. So four distorted starting structures were relaxed again at a k-point where that band lies 0.17 eV higher. None gave a settled structure with those electrons localised in the gap. A DX centre isn't ruled out.", "Br₂ is taken as no richer than at 1000 K and 1 bar, and all else is at 0 K. No growth is in equilibrium with so unstable a crystal. Its own atoms' chemical potentials are on average 0.06 eV higher than those that are used, and one element's may be many times that, which would shift the formation energies, but not the levels.", "The remaining notes are on the crystal's structure and ground state.", "Another structure of this formula, one from Alexandria in space group P6_3/mmc, lies 11 meV per atom below the crystal."], "on_the_method": {"known_error": "Twenty donors' levels were 0.15 eV from measured ones on average, but the seven deeper than 0.1 eV were 0.4 off and the worst 1.4; formation energies were 0.5 eV off for Schottky and Frenkel pairs, nearly all in halides, and a like calculation of neutral oxygen vacancies was 0.8 eV off."}}, "run_times": {"this_property": ["Our DFT code, r²SCAN single point, 2 runs (6 atoms): 8 s (75 k-points) and 12 s (243 k-points) on 4 vCPUs (AMD EPYC).", "Our DFT code, r²SCAN single point with band energies, 3 runs (6 atoms, 147 k-points): from 10 s (bands at 9 k-points) to 23 s (bands at 87 k-points) on 4 vCPUs, summing to 43 s.", "Our DFT code, HSE06 single point with band energies (6 atoms, 147 k-points, bands at 5 k-points): 2.5 min on 16 vCPUs (AMD EPYC).", "Our DFT code, HSE06 single point (6 atoms, 147 k-points): 64 s on 16 vCPUs (Intel Xeon).", "Our DFT code, r²SCAN DFPT Γ-point phonons, permittivity and Born charges with their ground state (6 atoms, 243 k-points, further k-points of its own for the field's response): 82 s on 16 vCPUs (AMD EPYC).", "pydefect, finite-size charge corrections, 9 runs: 2 to 3 s each on 4 vCPUs (AMD EPYC), summing to 19 s.", "Its runs, timed or not, include those on the perfect crystal, and any on an element, but not those behind its hull of competing phases."]}}